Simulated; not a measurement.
{"formula": "CuIn3P2Te2", "space_group": "P-4m2", "property": "point defect", "of": {"defect": "P on Te's site"}, "method": {"name": "r²SCAN+rVV10 supercell at one k-point, searched from several starting structures in PBEsol, corrected for its size, and set against HSE06's band edges", "program": "VASP 6.6.1, with our DFT code for the band edges and the permittivity, and pydefect 0.10.1 for the correction", "known_error": "This sort of defect wasn't checked systematically, but donors' levels deeper than 0.1 eV were 0.4 eV from measured ones on average, and anion vacancies' 0.6 eV; formation energies were 0.5 eV off for Schottky and Frenkel pairs, nearly all in halides, and a like calculation of neutral oxygen vacancies was 0.8 eV off."}, "notes": ["Charges from +1 to −1 were calculated, in a supercell of 48 atoms whose images lie 9.5 Å apart. There, at one mean-value k-point, away from Γ, VASP relaxed eight defect structures with PBEsol, and then, with r²SCAN+rVV10, the best at each charge that the defect held. A relaxation stops, often at its first step in the second functional, once it is predicted to gain under 4 meV more in the first or 8 meV in the second, and that gain is counted. One that runs out of steps may have up to 50 meV left. The size correction (after Kumagai and Oba) uses a static permittivity of 12.0 to 12.2 by axis, from our DFT code's perturbation theory with r²SCAN. That functional gives this crystal a direct gap of only 0.32 eV, so the permittivity is a rough one, from a coarse k-mesh that avoids the points of high symmetry.", "Only the nearest neighbours are listed, so longer bonds may be left out.", "The remaining notes are on the crystal's structure and ground state.", "The ground state's two gaps alone don't show whether spin–orbit coupling has inverted the bands.", "r²SCAN+rVV10 puts Cu's and Ag's filled d levels too high, so such a compound's gap is typically 0.6 to 1.1 eV too narrow, and can close.", "With spin–orbit coupling a gap in r²SCAN+rVV10 is usually too narrow, unless the bands are inverted, so it needn't be nearer the real one than the gap without."], "caution": "Some of these results are doubtful; see the notes after them.", "values": {"stable_charges": null, "transition_levels": null, "formation_energy_with_fermi_level_at_valence_band_top_eV": null, "formation_energy_with_fermi_level_in_mid_gap_eV": null}, "structure": {"cell": {"a": 4.262, "c": 12.137}, "sites": [["Cu", "1a", 0, 0, 0], ["In", "1d", 0, 0, 0.5], ["In", "2f", 0.5, 0.5, 0.2639], ["P", "2g", 0, 0.5, 0.3817], ["Te", "2g", 0, 0.5, 0.8845]], "relaxed_in": "r²SCAN+rVV10", "starting_structure": "a calculated one, made by putting other elements into a structure from the Materials Project or the Crystallography Open Database and relaxing it with the learned potential PET-OMat"}, "ground_state": {"method": "r²SCAN+rVV10", "program": "our DFT code", "energy_above_hull_meV_per_atom": 12, "magnetic_order": "none"}, "notes_on_the_results": {"notes": ["The band edges are HSE06's, by our DFT code, 0.8 eV apart. Aligned by the mean electrostatic potential, HSE06's valence-band top lies 0.38 eV below r²SCAN+rVV10's, and its conduction-band bottom 0.11 eV above r²SCAN+rVV10's, whose gap is 0.31 eV with the supercell's settings. These values leave out spin–orbit coupling, which narrows the ground state's gap by 0.12 eV. Unless it is said below, a deep level stays put while those edges move, so its depth changes by that edge's shift.", "The defect's levels aren't settled, since at a charge of +1 the whole cell rearranged. Started from the same rearrangement, the perfect supercell gains nothing that matters in PBEsol, so the rearrangement is the defect's own, and reaches too far for this cell.", "The study goes on without counting those runs of the defect, so none of the numbers below is settled. That leaves no calculated state at a charge of +1, though one there may be stable. It may lie far lower, so any formation energy below may be far too high, and any charge beyond those that were calculated is a guess. As the Fermi level rises through the gap, the defect's charge goes from 0 to −1. (0/−1) is shallow: no deeper state of its hole was found, and a hydrogen-like model with a calculated band mass of 0.46 free-electron masses binds it by roughly 0.043 eV.", "At a charge of −1, it has 2 Cu at 2.24 Å and 2 In at 2.52 Å, where Te had 2 Cu at 2.55 Å and 2 In at 2.79 Å.", "Formation energy, not settled: 0.46 eV with the Fermi level in mid-gap (0.82 eV at the valence-band top and 0.06 eV at the conduction-band bottom), under the conditions of growth that favour the defect most, with chemical potentials, counted from the elements at 0 K, of −0.22 eV for P and −0.40 eV for Te, in equilibrium with solid InP from the Materials Project and solid InTe (structure by analogy). These energies put the crystal 12 meV per atom above its competing phases of other formulas, which is within the functional's error, so it is taken as level with them, which narrows the chemical potentials' range or fixes them.", "At a charge of +1 at least one starting structure didn't settle, or rearranged the whole cell, and is left out.", "These further numbers aren't settled. A state at a charge of +1 isn't counted, since the whole cell rearranged. If it is counted, then by r²SCAN+rVV10's own states, at +1 and −1, the uncounted state at a charge of +1 misses being stable by 2.70 eV. A carrier in a wide orbital is counted from its band edge there, and moves with it from r²SCAN to HSE06. The energy of so spread a hole depends on the cell. At its one k-point, the perfect crystal's highest filled level lies 0.15 eV below the valence-band top."]}, "run_times": {"this_property": ["Our DFT code, r²SCAN single point, 2 runs (8 atoms): 10 s (50 k-points) and 14 s (243 k-points) on 4 vCPUs (AMD EPYC).", "Our DFT code, r²SCAN single point with band energies, 4 runs (8 atoms): from 10 s (147 k-points, bands at 4 k-points) to 25 s (100 k-points, bands at 78 k-points) on 4 vCPUs (AMD EPYC), summing to 58 s.", "Our DFT code, HSE06 single point with band energies (8 atoms, 147 k-points, bands at 3 k-points): 2.2 min on 16 vCPUs (AMD EPYC).", "Our DFT code, HSE06 single point (8 atoms, 147 k-points): 69 s on 16 vCPUs (AMD EPYC).", "Our DFT code, r²SCAN DFPT permittivity and Born charges with their ground state (8 atoms, 36 k-points): 4.1 min on 4 vCPUs (AMD EPYC).", "Our DFT code, r²SCAN DFPT Γ-point phonons with their ground state (8 atoms, 36 k-points): 12 min on 4 vCPUs (AMD EPYC).", "pydefect, finite-size charge corrections, 8 runs: 2 to 3 s each on 4 vCPUs, summing to 22 s.", "Its runs, timed or not, include those on the perfect crystal, and any on an element, but not those behind its hull of competing phases."]}}